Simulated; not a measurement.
{"formula": "K(NH3)2Cl", "space_group": "C2/c", "property": "electric field gradients and quadrupole couplings", "method": {"name": "r²SCAN+rVV10", "program": "dft", "known_error": "In our tests on 74 crystals, 83 quadrupole couplings of various elements lay typically 10% from the measured ones, and within 25% four times in five, though small ones can be far off."}, "notes": ["The gradients are for atoms at rest. Vzz is the tensor's principal value of largest size. A coupling is the size of eQVzz/h, for the isotope's tabulated quadrupole moment Q (Stone, IAEA, INDC(NDS)-0833, 2021). A site's number counts its element's sites in the structure's order.", "Our tests had no ²H, and no ¹⁴N in a molecule. Where water or a CH₃, NH₃ or NH₄ group turns, a measured coupling is an average, and can be far smaller.", "The remaining notes are on the crystal's structure and ground state.", "The gap in r²SCAN+rVV10 is typically 20 to 30% too narrow, by our tests."], "structure": {"cell": {"a": 6.285, "b": 12.637, "c": 6.304, "beta": 116.12}, "sites": [["K", "4e", 0, 0.2191, 0.25], ["N", "8f", 0.2234, 0.0855, 0.667], ["H", "8f", 0.0486, 0.0727, 0.6179], ["H", "8f", 0.2035, 0.4864, 0.3353], ["H", "8f", 0.2064, 0.3936, 0.1585], ["Cl", "4e", 0, 0.6645, 0.25]], "relaxed_in": "r²SCAN+rVV10", "starting_structure": "a calculated one from the Alexandria database"}, "values": {"sites": {"K": {"Vzz_1e21_V_per_m2": 0.47, "asymmetry": 0.6, "isotope": "39K", "quadrupole_coupling_size_MHz": 0.687, "highest_NQR_line_MHz": 0.363}, "N": {"Vzz_1e21_V_per_m2": -7.52, "asymmetry": 0.14, "isotope": "14N", "quadrupole_coupling_size_MHz": 3.71, "highest_NQR_line_MHz": 2.91}, "H1": {"Vzz_1e21_V_per_m2": 3.73, "asymmetry": 0.11, "isotope": "2H", "quadrupole_coupling_size_MHz": 0.258, "highest_NQR_line_MHz": 0.2}, "H2": {"Vzz_1e21_V_per_m2": 3.43, "asymmetry": 0.14, "isotope": "2H", "quadrupole_coupling_size_MHz": 0.237, "highest_NQR_line_MHz": 0.186}, "H3": {"Vzz_1e21_V_per_m2": 3.31, "asymmetry": 0.1, "isotope": "2H", "quadrupole_coupling_size_MHz": 0.229, "highest_NQR_line_MHz": 0.177}, "Cl": {"Vzz_1e21_V_per_m2": 0.8, "asymmetry": 0.28, "Vzz_axis": "at 26° to the line to its nearest atom, an H", "isotope": "35Cl", "quadrupole_coupling_size_MHz": 1.59, "highest_NQR_line_MHz": 0.805}}}, "ground_state": {"method": "r²SCAN+rVV10", "program": "dft", "energy_above_hull_meV_per_atom": 27, "magnetic_order": "none"}, "notes_on_the_results": {"notes": ["By Löwdin's projections, Cl's p orbital along the axis of Vzz holds 1.90 electrons, and the two across it 1.92 each on average. These counts move charge from anions to cations, so they compare only between sites with like neighbours, and to about 0.03 electron. In our tests an imbalance of under 0.2 electron followed the gradient poorly."]}, "run_times": {"this_property": ["r²SCAN+rVV10 single point with electric field gradients (20 atoms, 192 k-points): 8 s on 16 vCPUs (Intel Xeon).", "r²SCAN+rVV10 single point (20 atoms, 192 k-points): 9 s on 16 vCPUs (Intel Xeon).", "Together these used 4.5 vCPU-minutes."]}}